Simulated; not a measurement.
{"material": "NiAl on InGaAs₂(110)", "family": "semiconductors under one contact", "design": {"semiconductor": "InGaAs2", "face": "(110)", "contact": "NiAl"}, "name": "NiAl on InGaAs₂(110)", "semiconductor": "InGaAs2", "semiconductor_face": "(110)", "contact": "NiAl", "contact_structure": "CsCl type", "contact_space_group": "Pm-3m", "spin": "none, so any magnetic order is left out", "terminating_element": null, "segregated_element": null, "method": "Periodic cells of alternating semiconductor and contact, each with two interfaces and its own orientation of the contact, which takes the strain. The learned potential PET-MAD chose each cell's endings and arrangement. Our DFT code then relaxed all but the semiconductor's middle in r²SCAN (PAW, 480 eV). A barrier joins r²SCAN's Fermi level to the bulk's HSE06 band edges through the electrostatic potential in that middle, with spin–orbit coupling in the valence edge. It and the interface energy are means of the cell's two interfaces. The interface energy is against the bulk semiconductor and the strained contact, whose strain energy is the learned potential's, at the chemical potentials given, which are in the middle of any range that is left free, and against the pure element for any added atoms. That with no reservoir has each cell at the potentials that favour it least, of those that the two crystals allow with the difference between the two mixed elements held as given. A relaxation has settled once its forces are under 0.12 eV/Å and the next step promises under 0.03 eV, or once they are under 0.35 eV/Å and two steps have gained under 0.03 eV.", "check_against_measurements": {"summary": "The calculated electron barriers were compared with 84 published values, for cleanly laid metals and a few silicides on 16 semiconductors, and their difference between two semiconductors under one contact was 0.42 eV off (root mean square), or 0.38 eV without two partly finished cases. Diamond, SiC, GaN and ZnO were then set aside, as their barriers had been 0.6 to 1.2 eV off in separate checks of changing the contact, and on the other eleven it was 0.30 eV off, against 0.58 eV for predicting none, with barriers that were 0.16 eV too low on average, and nearly 0.4 eV on ZnS, ZnTe and CdTe. The difference between two contacts on one III–V crystal was worse than predicting none, and so was that between two nitrides or other such compounds on Si or Ge. On Ge, counting a later comparison, six of the seven contacts that were calculated under 0.35 eV measure 0.49 to 0.60. The ordered alloys, InAs, GaSb, AlSb, AlP, BP, BAs, BeTe, CdSe, the polar faces of CdS, compound contacts on any of these but Si and Ge, hole barriers, interface energies and the effect of changing the face are unchecked.", "properties": {"electron barrier": {"bar": "missed, with an error in a change of 0.42 eV, against a bar of 0.40 and 1.50 for predicting no change, once two partly finished cases are counted", "least_change_taken_as_resolved": "0.45 eV"}}, "failed": {"a barrier's change between two contacts on one III–V crystal": "an error in a change of 0.22 eV, against a bar of 0.40 and 0.17 for predicting no change", "a barrier's change between two nitrides or other such compounds on Si or Ge": "an error in a change of 0.36 eV, against a bar of 0.40 and 0.26 for predicting no change"}}, "notes": ["arsenic's chemical potential is against its layers as r²SCAN relaxed them, which lie much further apart than in grey arsenic", "every interface is clean and at 0 K; the search lets the outer 3 to 4 Å of each crystal mix, which for a reactive metal can take up most or all of the contact, as that may be only 11 Å thick", "the search is short and can miss the lowest arrangement, and the barriers have no image lowering or band bending", "the k-mesh is shifted to leave out the zone's centre, so states at a band's very edge aren't sampled; a negative barrier means that the Fermi level lies in the band, and its size is rough", "VASP supplied the band edges' small steps from the k-mesh to the true extrema, and the spin–orbit shift", "the two mixed elements' chemical potentials differ as the energies of formation of InAs and GaAs do, or as nearly as the contact allows", "InGaAs₂ is an ordered crystal, which stands for the alloy with equal parts"], "caution": "Some of these results are doubtful; see the notes after them.", "electron_barrier_eV": -0.12, "hole_barrier_eV": 0.64, "hse06_band_gap_eV": 0.52, "interface_energy_J_per_m2": 1.33, "interface_energy_with_no_reservoir_J_per_m2": 1.48, "values_are": "means over the cells", "cells_without_a_result": 0, "barrier_standard_error_eV": 0.07, "barrier_standard_error_is": "from the 0.14 eV by which such a contact's cells usually scatter", "chemical_potentials_against_the_elements_eV": {"In": -0.36, "Ga": -0.49, "As": -0.36, "Ni": -0.68, "Al": -0.68}, "cells": [{"contact_face": "(110)", "contact_strains_percent": [3.4, 2.6], "area_angstrom2": 49.2, "formula": "Al28As26Ga12In14Ni28", "electron_barrier_eV": -0.13, "hole_barrier_eV": 0.65, "interface_energy_J_per_m2": 1.16, "rough_electron_barriers_at_the_semiconductors_upper_and_lower_faces_from_the_field_in_its_middle_eV": [-0.02, -0.24], "k_mesh": [4, 4, 1], "largest_force_eV_per_angstrom": 0.03, "relaxation_settled": true, "thickest_mixed_layer_angstrom": 0.0, "contact_atoms": 56, "contact_atoms_over_3.6_angstrom_from_the_semiconductors": 40, "structure_from_the_learned_potential": {"lattice_angstrom": [[4.154, 5.92, 0.0], [-4.154, 5.92, 0.0], [-3.609, 0.002, 40.375]], "species": ["Al", "Al", "Al", "Al", "Ni", "Ni", "Ni", "Ni", "Al", "Al", "Ni", "Al", "Al", "Ni", "Ni", "Ni", "As", "As", "Ga", "In", "As", "As", "In", "In", "Ga", "Ga", "As", "As", "As", "In", "As", "In", "Ga", "As", "Ga", "As", "As", "In", "As", "In", "Ga", "As", "Ga", "As", "As", "In", "As", "In", "Ga", "As", "Ga", "As", "As", "As", "In", "In", "Ga", "Ga", "As", "As", "In", "As", "In", "As", "In", "Ga", "As", "As", "Ni", "Al", "Al", "Ni", "Ni", "Ni", "Al", "Al", "Ni", "Ni", "Ni", "Ni", "Al", "Al", "Al", "Al", "Ni", "Al", "Ni", "Al", "Ni", "Al", "Ni", "Al", "Ni", "Al", "Ni", "Al", "Ni", "Al", "Ni", "Al", "Ni", "Al", "Ni", "Al", "Ni", "Al", "Ni", "Al"], "cartesian_positions_angstrom": [[-2.622, 4.964, -15.225], [1.534, 4.985, -15.211], [1.518, 7.935, -15.185], [-2.633, 7.954, -15.178], [-0.548, 3.456, -15.177], [-0.551, 9.386, -15.169], [-0.559, 6.501, -15.168], [3.617, 6.498, -15.164], [-0.53, 4.972, -13.284], [-0.517, 10.902, -13.26], [-2.581, 6.352, -13.229], [-0.575, 2.025, -13.209], [-0.597, 7.95, -13.207], [1.549, 9.472, -13.184], [1.567, 6.368, -13.167], [1.568, 3.668, -13.125], [1.281, 2.013, -11.446], [1.208, 7.894, -11.359], [1.62, 5.099, -11.103], [-2.444, 5.044, -10.995], [-0.472, 10.928, -9.522], [-0.236, 4.831, -9.47], [-0.867, 2.202, -9.576], [-0.941, 8.287, -9.533], [-0.071, 5.924, -7.224], [-0.137, 11.859, -7.204], [-2.123, 7.31, -7.332], [2.005, 7.371, -7.324], [0.0, 10.478, -5.193], [-2.077, 8.88, -5.193], [0.0, 4.557, -5.193], [-2.077, 2.96, -5.193], [-4.154, 5.92, -3.116], [-2.077, 7.283, -3.116], [0.0, 5.92, -3.116], [2.077, 7.283, -3.116], [0.0, 10.478, -1.038], [-2.077, 8.88, -1.038], [0.0, 4.557, -1.038], [-2.077, 2.96, -1.038], [-4.154, 5.92, 1.038], [-2.077, 7.283, 1.038], [0.0, 5.92, 1.038], [2.077, 7.283, 1.038], [0.0, 10.478, 3.116], [-2.077, 8.88, 3.116], [0.0, 4.557, 3.116], [-2.077, 2.96, 3.116], [-4.154, 5.92, 5.193], [-2.077, 7.283, 5.193], [0.0, 5.92, 5.193], [2.077, 7.283, 5.193], [-0.016, 10.435, 7.228], [0.013, 4.516, 7.23], [2.075, 8.863, 7.294], [-2.08, 8.819, 7.325], [-0.045, 11.836, 9.226], [0.04, 5.914, 9.231], [2.075, 7.422, 9.48], [-2.077, 7.33, 9.498], [-0.042, 8.097, 11.496], [0.113, 4.893, 11.532], [0.006, 2.158, 11.502], [-0.124, 10.834, 11.536], [-2.082, 5.034, 13.013], [2.066, 5.063, 13.119], [2.057, 7.917, 13.465], [-2.093, 7.954, 13.502], [2.072, 3.687, 15.181], [-0.005, 2.029, 15.194], [-0.01, 7.95, 15.194], [2.074, 6.324, 15.206], [-2.082, 3.609, 15.247], [-2.08, 6.339, 15.266], [0.002, 10.903, 15.306], [-0.011, 4.983, 15.306], [0.001, 0.6, 17.191], [-0.012, 6.52, 17.191], [-0.004, 9.369, 17.194], [-0.005, 3.448, 17.195], [-2.082, 7.956, 17.2], [2.072, 7.938, 17.207], [2.072, 4.987, 17.253], [-2.082, 4.978, 17.27], [-2.082, 3.499, 19.224], [-0.004, 2.023, 19.219], [-2.082, 6.465, 19.222], [-0.005, 4.984, 19.194], [2.072, 3.504, 19.211], [-0.006, 7.943, 19.219], [2.072, 6.463, 19.214], [-0.005, 10.904, 19.194], [-0.005, 9.429, 21.202], [2.072, 7.943, 21.206], [-0.006, 0.536, 21.202], [-2.083, 4.984, 21.204], [-0.005, 3.509, 21.203], [-2.083, 7.943, 21.202], [-0.005, 6.455, 21.202], [2.072, 4.983, 21.2], [2.071, 3.498, 23.183], [-0.006, 7.94, 23.186], [2.071, 6.461, 23.185], [-0.006, 10.904, 23.205], [-2.084, 3.506, 23.195], [-0.009, 2.024, 23.187], [-2.087, 6.462, 23.194], [-0.006, 4.984, 23.206]]}, "structure_relaxed_in_r2scan": {"lattice_angstrom": [[4.154, 5.92, 0.0], [-4.154, 5.92, 0.0], [-3.608, 0.003, 40.328]], "species": ["Al", "Al", "Al", "Al", "Ni", "Ni", "Ni", "Ni", "Al", "Al", "Ni", "Al", "Al", "Ni", "Ni", "Ni", "As", "As", "Ga", "In", "As", "As", "In", "In", "Ga", "Ga", "As", "As", "As", "In", "As", "In", "Ga", "As", "Ga", "As", "As", "In", "As", "In", "Ga", "As", "Ga", "As", "As", "In", "As", "In", "Ga", "As", "Ga", "As", "As", "As", "In", "In", "Ga", "Ga", "As", "As", "In", "As", "In", "As", "In", "Ga", "As", "As", "Ni", "Al", "Al", "Ni", "Ni", "Ni", "Al", "Al", "Ni", "Ni", "Ni", "Ni", "Al", "Al", "Al", "Al", "Ni", "Al", "Ni", "Al", "Ni", "Al", "Ni", "Al", "Ni", "Al", "Ni", "Al", "Ni", "Al", "Ni", "Al", "Ni", "Al", "Ni", "Al", "Ni", "Al", "Ni", "Al"], "cartesian_positions_angstrom": [[-2.626, 4.963, -15.191], [1.53, 4.984, -15.181], [1.516, 7.938, -15.172], [-2.634, 7.954, -15.165], [-0.545, 3.458, -15.167], [-0.551, 9.388, -15.156], [-0.557, 6.5, -15.16], [3.617, 6.499, -15.16], [-0.542, 4.97, -13.282], [-0.528, 10.906, -13.256], [-2.597, 6.372, -13.203], [-0.569, 2.027, -13.207], [-0.593, 7.948, -13.202], [1.54, 9.445, -13.149], [1.547, 6.392, -13.144], [1.564, 3.656, -13.095], [1.269, 2.016, -11.404], [1.203, 7.889, -11.312], [1.641, 5.113, -11.1], [-2.435, 5.047, -10.984], [-0.461, 10.926, -9.515], [-0.222, 4.821, -9.469], [-0.854, 2.194, -9.578], [-0.929, 8.282, -9.538], [-0.07, 5.928, -7.234], [-0.129, 11.864, -7.213], [-2.123, 7.312, -7.323], [2.004, 7.371, -7.318], [0.0, 10.478, -5.193], [-2.077, 8.88, -5.193], [0.0, 4.557, -5.193], [-2.077, 2.96, -5.193], [-4.154, 5.92, -3.116], [-2.077, 7.283, -3.116], [0.0, 5.92, -3.116], [2.077, 7.283, -3.116], [0.0, 10.478, -1.038], [-2.077, 8.88, -1.038], [0.0, 4.557, -1.038], [-2.077, 2.96, -1.038], [-4.154, 5.92, 1.038], [-2.077, 7.283, 1.038], [0.0, 5.92, 1.038], [2.077, 7.283, 1.038], [0.0, 10.478, 3.116], [-2.077, 8.88, 3.116], [0.0, 4.557, 3.116], [-2.077, 2.96, 3.116], [-4.154, 5.92, 5.193], [-2.077, 7.283, 5.193], [0.0, 5.92, 5.193], [2.077, 7.283, 5.193], [-0.013, 10.434, 7.218], [0.012, 4.52, 7.223], [2.078, 8.856, 7.307], [-2.079, 8.817, 7.334], [-0.038, 11.852, 9.226], [0.034, 5.933, 9.236], [2.078, 7.415, 9.482], [-2.08, 7.333, 9.498], [-0.021, 8.114, 11.511], [0.111, 4.917, 11.542], [0.019, 2.182, 11.514], [-0.124, 10.855, 11.543], [-2.084, 5.03, 13.009], [2.068, 5.068, 13.111], [2.078, 7.912, 13.441], [-2.078, 7.952, 13.481], [2.066, 3.677, 15.153], [-0.002, 2.028, 15.204], [-0.016, 7.948, 15.206], [2.064, 6.337, 15.184], [-2.09, 3.585, 15.224], [-2.088, 6.352, 15.252], [-0.003, 10.903, 15.317], [-0.018, 4.982, 15.319], [0.001, 0.597, 17.206], [-0.012, 6.518, 17.206], [-0.006, 9.371, 17.205], [-0.006, 3.449, 17.206], [-2.084, 7.958, 17.204], [2.07, 7.936, 17.209], [2.068, 4.984, 17.236], [-2.085, 4.976, 17.253], [-2.086, 3.503, 19.204], [-0.008, 2.025, 19.22], [-2.086, 6.463, 19.205], [-0.008, 4.983, 19.184], [2.067, 3.506, 19.195], [-0.01, 7.944, 19.219], [2.068, 6.463, 19.191], [-0.009, 10.903, 19.185], [-0.011, 9.428, 21.185], [2.068, 7.942, 21.189], [-0.01, 0.539, 21.186], [-2.087, 4.984, 21.189], [-0.013, 3.508, 21.187], [-2.086, 7.944, 21.188], [-0.012, 6.46, 21.186], [2.068, 4.984, 21.184], [2.068, 3.507, 23.172], [-0.008, 7.942, 23.157], [2.071, 6.457, 23.172], [-0.007, 10.903, 23.186], [-2.08, 3.508, 23.179], [-0.01, 2.024, 23.16], [-2.085, 6.46, 23.185], [-0.007, 4.985, 23.187]]}}, {"contact_face": "(100)", "contact_strains_percent": [3.4, -3.3], "area_angstrom2": 49.2, "formula": "Al31As24Ga13In12Ni30", "electron_barrier_eV": -0.11, "hole_barrier_eV": 0.63, "interface_energy_J_per_m2": 1.35, "rough_electron_barriers_at_the_semiconductors_upper_and_lower_faces_from_the_field_in_its_middle_eV": [-0.02, -0.21], "k_mesh": [4, 4, 1], "largest_force_eV_per_angstrom": 0.047, "relaxation_settled": true, "thickest_mixed_layer_angstrom": 0.2, "contact_atoms": 61, "contact_atoms_over_3.6_angstrom_from_the_semiconductors": 43, "structure_from_the_learned_potential": {"lattice_angstrom": [[0.0, 5.92, 0.0], [-8.308, 0.0, 0.0], [-2.855, -0.008, 39.922]], "species": ["Ni", "Ni", "Ni", "Ni", "Ni", "Ni", "Al", "Al", "Al", "Al", "Al", "Al", "Ni", "Ni", "Ni", "Ni", "Ni", "Ni", "Ga", "As", "As", "Ga", "Ga", "Al", "As", "As", "In", "In", "Ga", "Ga", "As", "As", "As", "In", "As", "In", "Ga", "As", "Ga", "As", "As", "In", "As", "In", "Ga", "As", "Ga", "As", "As", "In", "As", "In", "Ga", "As", "Ga", "As", "As", "As", "In", "In", "Ga", "Ga", "As", "As", "As", "In", "In", "As", "Al", "Al", "Al", "Al", "Al", "Al", "Ni", "Ni", "Ni", "Ni", "Ni", "Ni", "Al", "Al", "Al", "Al", "Al", "Al", "Ni", "Ni", "Ni", "Ni", "Ni", "Ni", "Al", "Al", "Al", "Al", "Al", "Al", "Ni", "Ni", "Ni", "Ni", "Ni", "Ni", "Al", "Al", "Al", "Al", "Al", "Al"], "cartesian_positions_angstrom": [[-4.074, 3.493, -16.066], [-4.072, 0.547, -16.061], [-1.296, 3.488, -16.053], [-6.85, 0.544, -16.052], [-1.297, 0.547, -16.048], [-6.85, 3.494, -16.048], [-5.462, 2.022, -14.672], [-2.687, 4.969, -14.661], [-5.469, 4.979, -14.656], [-8.233, 2.015, -14.628], [-2.679, 2.026, -14.622], [-8.212, 4.981, -14.622], [-4.083, 0.514, -13.255], [-4.099, 3.517, -13.225], [-1.286, 0.479, -13.176], [-1.273, 3.545, -13.179], [-6.846, 3.476, -13.139], [-6.832, 0.566, -13.107], [-2.729, 4.984, -11.799], [-5.374, 2.023, -11.814], [0.013, 1.997, -11.787], [-5.446, 5.019, -11.753], [-2.705, 1.952, -11.765], [-8.23, 5.002, -11.684], [-4.121, 4.777, -9.482], [-0.028, 4.446, -9.272], [-2.16, 2.833, -9.367], [-6.13, 2.96, -9.294], [-0.008, 5.897, -7.276], [-4.148, 5.932, -7.252], [-6.223, 1.328, -7.273], [-2.08, 1.34, -7.248], [-4.154, 4.557, -5.193], [-6.231, 2.96, -5.193], [-8.308, 4.557, -5.193], [-2.077, 2.96, -5.193], [-4.154, 0.0, -3.116], [-6.231, 1.363, -3.116], [-8.308, 0.0, -3.116], [-2.077, 1.363, -3.116], [-4.154, 4.557, -1.038], [-6.231, 2.96, -1.038], [-8.308, 4.557, -1.038], [-2.077, 2.96, -1.038], [-4.154, 0.0, 1.038], [-6.231, 1.363, 1.038], [-8.308, 0.0, 1.038], [-2.077, 1.363, 1.038], [-4.154, 4.557, 3.116], [-6.231, 2.96, 3.116], [-8.308, 4.557, 3.116], [-2.077, 2.96, 3.116], [-4.154, 0.0, 5.193], [-6.231, 1.363, 5.193], [-8.308, 0.0, 5.193], [-2.077, 1.363, 5.193], [-8.312, 4.554, 7.258], [-4.157, 4.573, 7.31], [-6.224, 2.981, 7.251], [-2.091, 2.979, 7.252], [-8.314, 5.928, 9.315], [-4.159, 5.934, 9.408], [-6.228, 1.349, 9.31], [-2.088, 1.351, 9.314], [-8.311, 4.495, 11.323], [-2.041, 2.79, 11.467], [-6.282, 2.779, 11.467], [-4.165, 4.662, 11.584], [-8.314, 4.995, 13.77], [-5.494, 4.966, 13.856], [-2.823, 4.964, 13.858], [-2.768, 1.984, 13.918], [-8.311, 2.035, 13.929], [-5.55, 1.985, 13.921], [-1.382, 0.479, 15.228], [-6.936, 0.476, 15.229], [-1.38, 3.549, 15.274], [-6.938, 3.552, 15.273], [-4.159, 0.532, 15.298], [-4.159, 3.486, 15.316], [-8.312, 2.01, 16.706], [-2.755, 2.012, 16.716], [-5.563, 2.012, 16.716], [-8.313, 4.979, 16.738], [-2.776, 4.975, 16.743], [-5.541, 4.974, 16.744], [-6.932, 3.485, 18.147], [-4.159, 3.481, 18.146], [-1.385, 3.486, 18.146], [-6.932, 0.54, 18.144], [-4.159, 0.544, 18.139], [-1.384, 0.54, 18.144], [-8.311, 4.974, 19.578], [-5.543, 4.974, 19.576], [-2.774, 4.974, 19.574], [-8.312, 2.012, 19.581], [-5.545, 2.012, 19.581], [-2.772, 2.012, 19.578], [-6.927, 3.494, 21.006], [-4.158, 3.494, 21.0], [-1.39, 3.496, 21.0], [-6.927, 0.529, 21.011], [-4.158, 0.528, 21.002], [-1.39, 0.527, 21.003], [-8.315, 4.972, 22.435], [-5.539, 4.972, 22.436], [-2.775, 4.972, 22.438], [-8.316, 2.012, 22.423], [-5.54, 2.011, 22.432], [-2.773, 2.011, 22.424]]}, "structure_relaxed_in_r2scan": {"lattice_angstrom": [[0.0, 5.92, 0.0], [-8.308, 0.0, 0.0], [-2.859, -0.005, 39.894]], "species": ["Ni", "Ni", "Ni", "Ni", "Ni", "Ni", "Al", "Al", "Al", "Al", "Al", "Al", "Ni", "Ni", "Ni", "Ni", "Ni", "Ni", "Ga", "As", "As", "Ga", "Ga", "Al", "As", "As", "In", "In", "Ga", "Ga", "As", "As", "As", "In", "As", "In", "Ga", "As", "Ga", "As", "As", "In", "As", "In", "Ga", "As", "Ga", "As", "As", "In", "As", "In", "Ga", "As", "Ga", "As", "As", "As", "In", "In", "Ga", "Ga", "As", "As", "As", "In", "In", "As", "Al", "Al", "Al", "Al", "Al", "Al", "Ni", "Ni", "Ni", "Ni", "Ni", "Ni", "Al", "Al", "Al", "Al", "Al", "Al", "Ni", "Ni", "Ni", "Ni", "Ni", "Ni", "Al", "Al", "Al", "Al", "Al", "Al", "Ni", "Ni", "Ni", "Ni", "Ni", "Ni", "Al", "Al", "Al", "Al", "Al", "Al"], "cartesian_positions_angstrom": [[-4.065, 3.508, -16.047], [-4.062, 0.541, -16.037], [-1.287, 3.502, -16.038], [-6.844, 0.537, -16.021], [-1.293, 0.54, -16.017], [-6.847, 3.508, -16.04], [-5.459, 2.032, -14.687], [-2.678, 4.972, -14.65], [-5.465, 4.978, -14.646], [-8.22, 2.024, -14.64], [-2.67, 2.034, -14.632], [-8.205, 4.978, -14.608], [-4.091, 0.567, -13.262], [-4.096, 3.488, -13.24], [-1.266, 0.529, -13.189], [-1.258, 3.515, -13.176], [-6.838, 3.448, -13.113], [-6.824, 0.61, -13.112], [-2.714, 4.997, -11.904], [-5.381, 2.022, -11.812], [0.018, 1.985, -11.771], [-5.422, 5.016, -11.817], [-2.686, 1.968, -11.787], [-8.232, 5.016, -11.698], [-4.135, 4.76, -9.481], [-0.043, 4.445, -9.262], [-2.187, 2.811, -9.374], [-6.147, 2.968, -9.278], [-0.014, 5.898, -7.283], [-4.159, 5.924, -7.265], [-6.234, 1.326, -7.261], [-2.088, 1.334, -7.234], [-4.154, 4.557, -5.193], [-6.231, 2.96, -5.193], [-8.308, 4.557, -5.193], [-2.077, 2.96, -5.193], [-4.154, 0.0, -3.116], [-6.231, 1.363, -3.116], [-8.308, 0.0, -3.116], [-2.077, 1.363, -3.116], [-4.154, 4.557, -1.038], [-6.231, 2.96, -1.038], [-8.308, 4.557, -1.038], [-2.077, 2.96, -1.038], [-4.154, 0.0, 1.038], [-6.231, 1.363, 1.038], [-8.308, 0.0, 1.038], [-2.077, 1.363, 1.038], [-4.154, 4.557, 3.116], [-6.231, 2.96, 3.116], [-8.308, 4.557, 3.116], [-2.077, 2.96, 3.116], [-4.154, 0.0, 5.193], [-6.231, 1.363, 5.193], [-8.308, 0.0, 5.193], [-2.077, 1.363, 5.193], [-8.312, 4.553, 7.256], [-4.157, 4.562, 7.292], [-6.229, 2.969, 7.264], [-2.086, 2.969, 7.264], [-8.314, 5.9, 9.338], [-4.16, 5.928, 9.396], [-6.236, 1.337, 9.308], [-2.084, 1.337, 9.309], [-8.315, 4.454, 11.35], [-2.11, 2.79, 11.475], [-6.214, 2.786, 11.475], [-4.164, 4.704, 11.591], [-8.312, 5.01, 13.804], [-5.496, 4.981, 13.898], [-2.821, 4.98, 13.9], [-2.766, 1.991, 13.948], [-8.309, 2.022, 14.01], [-5.553, 1.991, 13.95], [-1.385, 0.475, 15.262], [-6.931, 0.47, 15.262], [-1.373, 3.562, 15.294], [-6.942, 3.566, 15.292], [-4.157, 0.535, 15.312], [-4.159, 3.51, 15.322], [-8.311, 2.016, 16.725], [-2.753, 2.021, 16.713], [-5.564, 2.021, 16.712], [-8.311, 4.984, 16.741], [-2.778, 4.978, 16.75], [-5.539, 4.978, 16.75], [-6.931, 3.495, 18.137], [-4.158, 3.482, 18.131], [-1.384, 3.499, 18.136], [-6.926, 0.543, 18.124], [-4.159, 0.555, 18.117], [-1.387, 0.54, 18.124], [-8.309, 4.981, 19.564], [-5.54, 4.98, 19.563], [-2.776, 4.98, 19.56], [-8.31, 2.012, 19.567], [-5.547, 2.014, 19.564], [-2.77, 2.014, 19.561], [-6.929, 3.493, 20.995], [-4.153, 3.49, 20.983], [-1.388, 3.5, 20.982], [-6.923, 0.538, 20.998], [-4.157, 0.541, 20.988], [-1.391, 0.531, 20.984], [-8.314, 4.981, 22.412], [-5.536, 4.978, 22.411], [-2.773, 4.98, 22.413], [-8.317, 2.014, 22.407], [-5.536, 2.015, 22.417], [-2.77, 2.011, 22.411]]}}, {"contact_face": "(210)", "contact_strains_percent": [3.4, -2.7], "area_angstrom2": 73.8, "formula": "Al40As39Ga19In21Ni38", "electron_barrier_eV": -0.08, "hole_barrier_eV": 0.6, "interface_energy_J_per_m2": 1.47, "rough_electron_barriers_at_the_semiconductors_upper_and_lower_faces_from_the_field_in_its_middle_eV": [-0.02, -0.15], "k_mesh": [4, 2, 1], "largest_force_eV_per_angstrom": 0.09, "relaxation_settled": true, "thickest_mixed_layer_angstrom": 0.6, "contact_atoms": 78, "contact_atoms_over_3.6_angstrom_from_the_semiconductors": 49, "structure_from_the_learned_potential": {"lattice_angstrom": [[0.0, 5.92, 0.0], [-12.462, 0.0, 0.0], [-4.771, 0.165, 40.165]], "species": ["Al", "Al", "Al", "Al", "Ni", "Ni", "Ni", "Ni", "Al", "Al", "Al", "Al", "Ni", "Ni", "Ni", "Ni", "Al", "Al", "Al", "Al", "Ni", "Ni", "Ga", "As", "In", "In", "As", "In", "As", "Ga", "As", "As", "Ga", "As", "Ga", "As", "As", "In", "As", "In", "In", "Ga", "Ga", "Ga", "As", "As", "As", "As", "In", "As", "In", "As", "In", "Ga", "As", "Ga", "As", "Ga", "As", "As", "In", "As", "In", "As", "In", "Ga", "As", "Ga", "As", "Ga", "As", "As", "In", "As", "In", "As", "In", "Ga", "As", "Ga", "As", "Ga", "As", "As", "As", "As", "In", "In", "In", "Ga", "Ga", "As", "Ga", "As", "As", "As", "As", "In", "In", "As", "Al", "In", "Al", "Al", "Al", "Ni", "Ni", "Ni", "Ni", "Al", "Al", "Al", "Al", "Ni", "Ni", "Ni", "Ni", "Al", "Al", "Al", "Al", "Ni", "Ni", "Ni", "Ni", "Al", "Al", "Al", "Al", "Ni", "Ni", "Ni", "Ni", "Al", "Al", "Al", "Al", "Ni", "Ni", "Ni", "Ni", "Al", "Al", "Al", "Al", "Ni", "Ni", "Ni", "Ni", "Al", "Al", "Al", "Al", "Ni", "Ni", "Ni", "Ni"], "cartesian_positions_angstrom": [[-11.011, 4.718, -18.282], [-11.012, 1.726, -18.274], [-4.768, 4.72, -18.171], [-4.764, 1.74, -18.158], [-0.421, 3.208, -17.647], [-0.458, 0.286, -17.623], [-6.645, 3.27, -17.594], [-6.676, 0.227, -17.537], [-2.287, 4.67, -16.938], [-8.522, 1.794, -16.954], [-8.55, 4.666, -16.922], [-2.337, 1.772, -16.85], [-10.517, 3.209, -16.389], [-10.38, 0.257, -16.379], [-4.239, 3.286, -16.252], [-4.105, 0.203, -16.242], [-12.316, 4.735, -15.853], [-5.974, 1.709, -15.779], [-12.338, 1.71, -15.768], [-6.066, 4.722, -15.565], [-7.887, 0.331, -15.123], [-1.674, 0.216, -15.07], [-10.146, 4.647, -14.448], [-3.608, 4.891, -14.195], [-9.945, 1.775, -14.22], [-1.958, 2.563, -13.819], [-0.262, 4.725, -13.446], [-7.05, 2.268, -13.44], [-7.982, 4.733, -13.315], [-4.098, 5.843, -11.604], [-10.347, 1.341, -11.573], [-2.14, 1.431, -11.449], [-0.048, 6.024, -11.355], [-6.175, 1.276, -11.262], [-8.281, 5.89, -11.15], [-4.133, 4.604, -9.413], [-0.009, 4.573, -9.357], [-10.421, 2.952, -9.446], [-8.314, 4.47, -9.212], [-2.102, 2.99, -9.341], [-6.159, 2.992, -9.28], [-4.139, 5.929, -7.275], [-12.452, 5.916, -7.26], [-8.328, 5.939, -7.225], [-10.399, 1.384, -7.319], [-2.062, 1.371, -7.283], [-6.224, 1.35, -7.253], [-8.308, 4.557, -5.193], [-10.385, 2.96, -5.193], [-4.154, 4.557, -5.193], [-6.231, 2.96, -5.193], [-12.462, 4.557, -5.193], [-2.077, 2.96, -5.193], [-8.308, 0.0, -3.116], [-10.385, 1.363, -3.116], [-4.154, 0.0, -3.116], [-6.231, 1.363, -3.116], [-12.462, 0.0, -3.116], [-2.077, 1.363, -3.116], [-8.308, 4.557, -1.038], [-10.385, 2.96, -1.038], [-4.154, 4.557, -1.038], [-6.231, 2.96, -1.038], [-12.462, 4.557, -1.038], [-2.077, 2.96, -1.038], [-8.308, 0.0, 1.038], [-10.385, 1.363, 1.038], [-4.154, 0.0, 1.038], [-6.231, 1.363, 1.038], [-12.462, 0.0, 1.038], [-2.077, 1.363, 1.038], [-8.308, 4.557, 3.116], [-10.385, 2.96, 3.116], [-4.154, 4.557, 3.116], [-6.231, 2.96, 3.116], [-12.462, 4.557, 3.116], [-2.077, 2.96, 3.116], [-8.308, 0.0, 5.193], [-10.385, 1.363, 5.193], [-4.154, 0.0, 5.193], [-6.231, 1.363, 5.193], [-12.462, 0.0, 5.193], [-2.077, 1.363, 5.193], [-8.297, 4.541, 7.185], [-0.076, 4.49, 7.181], [-4.108, 4.539, 7.31], [-6.198, 2.983, 7.254], [-10.409, 2.984, 7.279], [-2.111, 2.838, 7.4], [-8.261, 5.952, 9.18], [-0.137, 5.824, 9.201], [-10.464, 1.234, 9.28], [-4.069, 5.899, 9.375], [-6.142, 1.341, 9.314], [-2.061, 1.385, 9.692], [-8.472, 4.227, 10.861], [-0.284, 4.241, 11.081], [-6.035, 2.635, 11.586], [-10.72, 2.155, 11.691], [-4.42, 4.902, 11.776], [-10.606, 5.032, 11.939], [-2.025, 1.822, 12.545], [-1.977, 4.787, 12.907], [-8.244, 4.93, 13.187], [-8.198, 1.95, 13.246], [-3.874, 3.34, 13.597], [-3.887, 0.37, 13.668], [-10.097, 0.504, 13.781], [-10.069, 3.394, 13.89], [-5.752, 4.875, 14.277], [-11.964, 4.876, 14.345], [-12.004, 1.928, 14.345], [-5.752, 1.89, 14.307], [-1.396, 0.382, 14.834], [-1.403, 3.405, 14.886], [-7.609, 0.411, 15.021], [-7.627, 3.46, 15.048], [-3.271, 1.9, 15.516], [-3.275, 4.849, 15.534], [-9.516, 4.902, 15.691], [-9.487, 1.92, 15.711], [-5.157, 3.395, 16.172], [-5.147, 0.417, 16.185], [-11.397, 0.452, 16.25], [-11.397, 3.391, 16.271], [-0.81, 4.876, 16.834], [-7.007, 4.879, 16.923], [-0.819, 1.905, 16.824], [-7.011, 1.92, 16.889], [-8.882, 3.403, 17.58], [-2.68, 3.384, 17.453], [-8.875, 0.434, 17.563], [-2.677, 0.429, 17.45], [-10.776, 4.88, 18.169], [-4.539, 4.867, 18.101], [-10.775, 1.914, 18.172], [-4.54, 1.912, 18.092], [-6.405, 3.384, 18.782], [-0.19, 3.39, 18.75], [-6.404, 0.44, 18.781], [-0.191, 0.436, 18.76], [-8.277, 4.873, 19.459], [-2.059, 4.868, 19.372], [-8.281, 1.916, 19.451], [-2.058, 1.913, 19.374], [-3.935, 3.388, 20.0], [-10.146, 3.392, 20.08], [-3.938, 0.431, 19.991], [-10.153, 0.437, 20.08], [-5.805, 4.874, 20.658], [-12.038, 4.876, 20.671], [-5.806, 1.91, 20.659], [-12.028, 1.912, 20.691], [-1.445, 3.39, 21.308], [-7.659, 3.376, 21.376], [-1.452, 0.429, 21.272], [-7.676, 0.44, 21.336]]}, "structure_relaxed_in_r2scan": {"lattice_angstrom": [[0.0, 5.92, 0.0], [-12.462, 0.0, 0.0], [-4.785, 0.179, 40.133]], "species": ["Al", "Al", "Al", "Al", "Ni", "Ni", "Ni", "Ni", "Al", "Al", "Al", "Al", "Ni", "Ni", "Ni", "Ni", "Al", "Al", "Al", "Al", "Ni", "Ni", "Ga", "As", "In", "In", "As", "In", "As", "Ga", "As", "As", "Ga", "As", "Ga", "As", "As", "In", "As", "In", "In", "Ga", "Ga", "Ga", "As", "As", "As", "As", "In", "As", "In", "As", "In", "Ga", "As", "Ga", "As", "Ga", "As", "As", "In", "As", "In", "As", "In", "Ga", "As", "Ga", "As", "Ga", "As", "As", "In", "As", "In", "As", "In", "Ga", "As", "Ga", "As", "Ga", "As", "As", "As", "As", "In", "In", "In", "Ga", "Ga", "As", "Ga", "As", "As", "As", "As", "In", "In", "As", "Al", "In", "Al", "Al", "Al", "Ni", "Ni", "Ni", "Ni", "Al", "Al", "Al", "Al", "Ni", "Ni", "Ni", "Ni", "Al", "Al", "Al", "Al", "Ni", "Ni", "Ni", "Ni", "Al", "Al", "Al", "Al", "Ni", "Ni", "Ni", "Ni", "Al", "Al", "Al", "Al", "Ni", "Ni", "Ni", "Ni", "Al", "Al", "Al", "Al", "Ni", "Ni", "Ni", "Ni", "Al", "Al", "Al", "Al", "Ni", "Ni", "Ni", "Ni"], "cartesian_positions_angstrom": [[-11.016, 4.714, -18.269], [-11.012, 1.723, -18.255], [-4.766, 4.72, -18.141], [-4.766, 1.733, -18.138], [-0.42, 3.199, -17.624], [-0.468, 0.293, -17.617], [-6.65, 3.268, -17.581], [-6.686, 0.222, -17.523], [-2.277, 4.675, -16.932], [-8.518, 1.785, -16.941], [-8.55, 4.665, -16.916], [-2.33, 1.768, -16.832], [-10.514, 3.211, -16.382], [-10.375, 0.249, -16.38], [-4.2, 3.303, -16.191], [-4.081, 0.189, -16.18], [-12.297, 4.739, -15.851], [-5.964, 1.713, -15.779], [-12.327, 1.705, -15.744], [-6.08, 4.703, -15.572], [-7.877, 0.321, -15.109], [-1.663, 0.2, -15.046], [-10.126, 4.649, -14.464], [-3.591, 4.894, -14.176], [-9.928, 1.785, -14.23], [-1.99, 2.563, -13.858], [-0.289, 4.728, -13.453], [-7.05, 2.262, -13.452], [-7.984, 4.724, -13.308], [-4.102, 5.854, -11.62], [-10.36, 1.343, -11.581], [-2.146, 1.433, -11.455], [-0.06, 6.021, -11.371], [-6.182, 1.28, -11.255], [-8.289, 5.905, -11.161], [-4.137, 4.613, -9.41], [-0.019, 4.575, -9.358], [-10.425, 2.958, -9.471], [-8.32, 4.478, -9.213], [-2.113, 2.987, -9.352], [-6.164, 2.998, -9.29], [-4.141, 5.932, -7.279], [-12.452, 5.913, -7.268], [-8.332, 5.941, -7.232], [-10.403, 1.39, -7.328], [-2.065, 1.371, -7.283], [-6.227, 1.354, -7.256], [-8.308, 4.557, -5.193], [-10.385, 2.96, -5.193], [-4.154, 4.557, -5.193], [-6.231, 2.96, -5.193], [-12.462, 4.557, -5.193], [-2.077, 2.96, -5.193], [-8.308, 0.0, -3.116], [-10.385, 1.363, -3.116], [-4.154, 0.0, -3.116], [-6.231, 1.363, -3.116], [-12.462, 0.0, -3.116], [-2.077, 1.363, -3.116], [-8.308, 4.557, -1.038], [-10.385, 2.96, -1.038], [-4.154, 4.557, -1.038], [-6.231, 2.96, -1.038], [-12.462, 4.557, -1.038], [-2.077, 2.96, -1.038], [-8.308, 0.0, 1.038], [-10.385, 1.363, 1.038], [-4.154, 0.0, 1.038], [-6.231, 1.363, 1.038], [-12.462, 0.0, 1.038], [-2.077, 1.363, 1.038], [-8.308, 4.557, 3.116], [-10.385, 2.96, 3.116], [-4.154, 4.557, 3.116], [-6.231, 2.96, 3.116], [-12.462, 4.557, 3.116], [-2.077, 2.96, 3.116], [-8.308, 0.0, 5.193], [-10.385, 1.363, 5.193], [-4.154, 0.0, 5.193], [-6.231, 1.363, 5.193], [-12.462, 0.0, 5.193], [-2.077, 1.363, 5.193], [-8.292, 4.532, 7.183], [-0.074, 4.478, 7.164], [-4.106, 4.537, 7.294], [-6.19, 2.966, 7.285], [-10.405, 2.978, 7.292], [-2.11, 2.833, 7.402], [-8.271, 5.916, 9.211], [-0.146, 5.814, 9.194], [-10.468, 1.214, 9.265], [-4.063, 5.903, 9.367], [-6.147, 1.328, 9.348], [-2.063, 1.397, 9.673], [-8.482, 4.147, 10.884], [-0.287, 4.251, 11.106], [-5.877, 2.57, 11.655], [-10.759, 2.121, 11.701], [-4.396, 4.92, 11.784], [-10.588, 4.999, 11.947], [-1.979, 1.838, 12.588], [-1.991, 4.804, 12.927], [-8.232, 4.942, 13.187], [-8.198, 1.968, 13.233], [-3.879, 3.326, 13.599], [-3.905, 0.415, 13.659], [-10.09, 0.509, 13.758], [-10.07, 3.42, 13.896], [-5.754, 4.894, 14.277], [-11.965, 4.886, 14.337], [-12.007, 1.937, 14.349], [-5.76, 1.902, 14.334], [-1.398, 0.378, 14.852], [-1.391, 3.433, 14.902], [-7.611, 0.419, 15.025], [-7.635, 3.464, 15.044], [-3.264, 1.912, 15.513], [-3.271, 4.863, 15.515], [-9.515, 4.922, 15.682], [-9.49, 1.92, 15.698], [-5.158, 3.421, 16.151], [-5.144, 0.42, 16.182], [-11.403, 0.462, 16.214], [-11.395, 3.402, 16.242], [-0.8, 4.889, 16.838], [-7.012, 4.885, 16.916], [-0.816, 1.915, 16.822], [-7.01, 1.929, 16.885], [-8.891, 3.413, 17.553], [-2.677, 3.405, 17.427], [-8.87, 0.442, 17.55], [-2.678, 0.434, 17.435], [-10.781, 4.894, 18.161], [-4.535, 4.873, 18.1], [-10.774, 1.916, 18.162], [-4.537, 1.927, 18.079], [-6.403, 3.4, 18.774], [-0.181, 3.389, 18.741], [-6.394, 0.443, 18.763], [-0.199, 0.46, 18.747], [-8.285, 4.882, 19.446], [-2.058, 4.875, 19.358], [-8.287, 1.924, 19.44], [-2.062, 1.925, 19.36], [-3.935, 3.394, 20.0], [-10.154, 3.407, 20.085], [-3.947, 0.448, 19.989], [-10.157, 0.44, 20.082], [-5.815, 4.881, 20.644], [-12.053, 4.891, 20.658], [-5.819, 1.922, 20.641], [-12.043, 1.917, 20.68], [-1.472, 3.401, 21.304], [-7.678, 3.385, 21.376], [-1.474, 0.436, 21.278], [-7.679, 0.453, 21.336]]}}, {"contact_face": "(100)", "contact_strains_percent": [2.6, -2.5], "area_angstrom2": 98.4, "formula": "Al61As48Ga24In25Ni57", "electron_barrier_eV": -0.16, "hole_barrier_eV": 0.68, "interface_energy_J_per_m2": 1.33, "rough_electron_barriers_at_the_semiconductors_upper_and_lower_faces_from_the_field_in_its_middle_eV": [-0.03, -0.28], "k_mesh": [4, 2, 1], "largest_force_eV_per_angstrom": 0.032, "relaxation_settled": true, "thickest_mixed_layer_angstrom": 0.4, "contact_atoms": 118, "contact_atoms_over_3.6_angstrom_from_the_semiconductors": 85, "structure_from_the_learned_potential": {"lattice_angstrom": [[8.308, 0.0, 0.0], [0.0, 11.84, 0.0], [-1.039, 3.761, 39.928]], "species": ["Al", "Al", "Al", "Al", "Al", "Al", "Al", "Al", "Al", "Al", "Al", "Al", "Ni", "Ni", "Ni", "Ni", "Ni", "Ni", "Ni", "Ni", "Ni", "Ni", "Ni", "Ni", "Al", "Al", "Al", "Al", "Al", "Al", "Al", "Al", "Al", "Al", "Al", "Al", "As", "As", "As", "As", "Ga", "Ga", "Ga", "Ga", "As", "As", "As", "As", "In", "In", "In", "In", "Ga", "Ga", "Ga", "Ga", "As", "As", "As", "As", "As", "In", "As", "In", "As", "In", "As", "In", "Ga", "As", "Ga", "As", "Ga", "As", "Ga", "As", "As", "In", "As", "In", "As", "In", "As", "In", "Ga", "As", "Ga", "As", "Ga", "As", "Ga", "As", "As", "In", "As", "In", "As", "In", "As", "In", "Ga", "As", "Ga", "As", "Ga", "As", "Ga", "As", "As", "As", "As", "As", "In", "In", "In", "In", "Ga", "As", "As", "Ga", "Ga", "Ga", "As", "As", "In", "In", "In", "As", "As", "Al", "In", "In", "As", "As", "Ni", "Ni", "Ni", "Ni", "Ni", "Ni", "Ni", "Ni", "Ni", "Al", "Al", "Al", "Al", "Al", "Al", "Al", "Al", "Al", "Al", "Al", "Al", "Ni", "Ni", "Ni", "Ni", "Ni", "Ni", "Ni", "Ni", "Ni", "Ni", "Ni", "Ni", "Al", "Al", "Al", "Al", "Al", "Al", "Al", "Al", "Al", "Al", "Al", "Al", "Ni", "Ni", "Ni", "Ni", "Ni", "Ni", "Ni", "Ni", "Ni", "Ni", "Ni", "Ni", "Al", "Al", "Al", "Al", "Al", "Al", "Al", "Al", "Al", "Al", "Al", "Al", "Ni", "Ni", "Ni", "Ni", "Ni", "Ni", "Ni", "Ni", "Ni", "Ni", "Ni", "Ni"], "cartesian_positions_angstrom": [[7.164, 2.548, -16.577], [3.009, 2.548, -16.577], [1.17, 8.464, -16.574], [5.324, 8.464, -16.574], [5.218, 0.559, -16.571], [1.063, 0.558, -16.571], [7.27, 6.476, -16.577], [3.116, 6.478, -16.578], [0.917, 4.504, -16.567], [5.072, 4.504, -16.567], [7.417, 10.422, -16.559], [3.262, 10.422, -16.56], [1.04, 6.487, -15.165], [5.194, 6.486, -15.165], [3.142, 0.57, -15.164], [7.296, 0.57, -15.163], [0.848, 2.553, -15.091], [5.002, 2.553, -15.091], [3.332, 8.469, -15.09], [7.486, 8.469, -15.089], [7.044, 4.486, -15.077], [5.441, 10.407, -15.079], [2.89, 4.486, -15.078], [1.288, 10.407, -15.078], [7.271, 6.474, -13.766], [5.218, 0.556, -13.764], [3.116, 6.474, -13.766], [1.064, 0.556, -13.764], [0.832, 4.523, -13.683], [4.986, 4.523, -13.682], [7.5, 10.444, -13.681], [3.346, 10.444, -13.681], [2.947, 2.512, -13.69], [7.101, 2.512, -13.689], [5.386, 8.433, -13.689], [1.232, 8.433, -13.689], [6.253, 1.412, -11.513], [2.099, 1.413, -11.513], [6.229, 7.339, -11.512], [2.075, 7.339, -11.512], [4.396, 5.684, -11.432], [8.081, 11.592, -11.43], [0.242, 5.684, -11.432], [3.927, 11.592, -11.43], [8.193, 4.558, -9.311], [4.039, 4.558, -9.311], [0.128, 10.476, -9.304], [4.283, 10.476, -9.304], [6.1, 2.968, -9.368], [1.946, 2.968, -9.368], [2.219, 8.886, -9.364], [6.373, 8.886, -9.364], [8.292, 5.932, -7.238], [4.138, 5.932, -7.238], [0.021, 11.853, -7.236], [4.175, 11.853, -7.236], [6.244, 1.369, -7.299], [2.09, 1.369, -7.299], [6.225, 7.287, -7.297], [2.071, 7.287, -7.297], [0.0, 10.478, -5.193], [6.231, 8.88, -5.193], [0.0, 4.557, -5.193], [6.231, 2.96, -5.193], [4.154, 10.478, -5.193], [2.077, 8.88, -5.193], [4.154, 4.557, -5.193], [2.077, 2.96, -5.193], [0.0, 0.0, -3.116], [6.231, 7.283, -3.116], [0.0, 5.92, -3.116], [6.231, 1.363, -3.116], [4.154, 0.0, -3.116], [2.077, 7.283, -3.116], [4.154, 5.92, -3.116], [2.077, 1.363, -3.116], [0.0, 10.478, -1.038], [6.231, 8.88, -1.038], [0.0, 4.557, -1.038], [6.231, 2.96, -1.038], [4.154, 10.478, -1.038], [2.077, 8.88, -1.038], [4.154, 4.557, -1.038], [2.077, 2.96, -1.038], [0.0, 0.0, 1.038], [6.231, 7.283, 1.038], [0.0, 5.92, 1.038], [6.231, 1.363, 1.038], [4.154, 0.0, 1.038], [2.077, 7.283, 1.038], [4.154, 5.92, 1.038], [2.077, 1.363, 1.038], [0.0, 10.478, 3.116], [6.231, 8.88, 3.116], [0.0, 4.557, 3.116], [6.231, 2.96, 3.116], [4.154, 10.478, 3.116], [2.077, 8.88, 3.116], [4.154, 4.557, 3.116], [2.077, 2.96, 3.116], [0.0, 0.0, 5.193], [6.231, 7.283, 5.193], [0.0, 5.92, 5.193], [6.231, 1.363, 5.193], [4.154, 0.0, 5.193], [2.077, 7.283, 5.193], [4.154, 5.92, 5.193], [2.077, 1.363, 5.193], [4.151, 4.576, 7.232], [-0.001, 4.596, 7.236], [4.149, 10.406, 7.26], [-0.001, 10.441, 7.335], [6.238, 3.072, 7.14], [2.064, 3.071, 7.141], [6.245, 8.807, 7.371], [2.055, 8.797, 7.378], [4.146, 12.016, 9.065], [6.258, 1.477, 9.142], [2.042, 1.483, 9.148], [8.305, 11.89, 9.332], [4.152, 5.729, 9.391], [0.006, 5.752, 9.393], [6.227, 7.087, 9.5], [2.086, 7.095, 9.516], [6.278, 2.438, 11.562], [4.142, 11.957, 11.657], [2.053, 2.373, 11.616], [0.012, 4.578, 11.79], [4.139, 4.56, 11.804], [8.308, 11.926, 11.848], [6.22, 7.347, 12.13], [2.066, 7.487, 12.137], [6.295, 10.092, 12.214], [2.012, 10.18, 12.288], [6.228, 4.466, 13.216], [8.312, 2.291, 13.22], [4.2, 2.386, 13.229], [2.079, 4.422, 13.235], [6.302, 0.389, 13.389], [4.136, 6.28, 13.401], [-0.0, 6.269, 13.406], [4.177, 10.217, 13.512], [8.286, 10.262, 13.554], [2.105, 2.323, 14.645], [6.252, 2.396, 14.701], [4.178, 0.414, 14.738], [0.009, 4.299, 14.734], [-0.007, 8.236, 14.774], [4.158, 4.317, 14.746], [4.138, 8.235, 14.782], [0.045, 0.418, 14.767], [2.066, 6.341, 14.772], [2.088, 10.228, 14.809], [6.222, 6.342, 14.792], [6.225, 10.171, 14.823], [4.141, 10.236, 16.176], [4.162, 2.363, 16.147], [0.02, 10.228, 16.186], [0.057, 2.365, 16.155], [-0.011, 6.287, 16.183], [4.135, 6.292, 16.188], [2.086, 4.306, 16.163], [6.243, 4.316, 16.182], [6.262, 0.4, 16.192], [2.118, 0.409, 16.212], [2.059, 8.26, 16.304], [6.21, 8.252, 16.316], [2.116, 2.366, 17.625], [6.268, 2.358, 17.61], [4.162, 4.316, 17.625], [2.058, 6.268, 17.644], [0.014, 4.317, 17.625], [6.212, 6.27, 17.653], [4.129, 8.268, 17.661], [2.084, 10.26, 17.655], [-0.021, 8.263, 17.66], [6.236, 10.262, 17.646], [4.193, 0.388, 17.623], [0.035, 0.387, 17.625], [2.092, 4.316, 19.084], [6.246, 4.31, 19.076], [4.12, 6.278, 19.077], [2.039, 8.266, 19.075], [-0.031, 6.277, 19.078], [6.193, 8.268, 19.073], [4.163, 10.258, 19.074], [2.132, 0.392, 19.061], [0.005, 10.256, 19.069], [6.283, 0.391, 19.054], [4.214, 2.356, 19.071], [0.055, 2.356, 19.071], [2.149, 2.351, 20.503], [6.303, 2.348, 20.502], [4.171, 4.319, 20.509], [2.032, 6.289, 20.502], [0.016, 4.318, 20.509], [6.186, 6.288, 20.5], [4.104, 8.27, 20.497], [2.082, 10.251, 20.499], [-0.051, 8.27, 20.496], [6.237, 10.253, 20.498], [4.221, 0.382, 20.497], [0.064, 0.38, 20.496], [2.1, 4.318, 21.952], [6.254, 4.318, 21.95], [4.074, 6.301, 21.94], [1.991, 8.268, 21.913], [-0.081, 6.301, 21.94], [6.145, 8.267, 21.912], [4.156, 10.243, 21.945], [2.18, 0.384, 21.93], [0.0, 10.243, 21.944], [6.335, 0.383, 21.939], [4.268, 2.345, 21.938], [0.113, 2.345, 21.937]]}, "structure_relaxed_in_r2scan": {"lattice_angstrom": [[8.308, 0.0, 0.0], [0.0, 11.84, 0.0], [-1.041, 3.758, 39.962]], "species": ["Al", "Al", "Al", "Al", "Al", "Al", "Al", "Al", "Al", "Al", "Al", "Al", "Ni", "Ni", "Ni", "Ni", "Ni", "Ni", "Ni", "Ni", "Ni", "Ni", "Ni", "Ni", "Al", "Al", "Al", "Al", "Al", "Al", "Al", "Al", "Al", "Al", "Al", "Al", "As", "As", "As", "As", "Ga", "Ga", "Ga", "Ga", "As", "As", "As", "As", "In", "In", "In", "In", "Ga", "Ga", "Ga", "Ga", "As", "As", "As", "As", "As", "In", "As", "In", "As", "In", "As", "In", "Ga", "As", "Ga", "As", "Ga", "As", "Ga", "As", "As", "In", "As", "In", "As", "In", "As", "In", "Ga", "As", "Ga", "As", "Ga", "As", "Ga", "As", "As", "In", "As", "In", "As", "In", "As", "In", "Ga", "As", "Ga", "As", "Ga", "As", "Ga", "As", "As", "As", "As", "As", "In", "In", "In", "In", "Ga", "As", "As", "Ga", "Ga", "Ga", "As", "As", "In", "In", "In", "As", "As", "Al", "In", "In", "As", "As", "Ni", "Ni", "Ni", "Ni", "Ni", "Ni", "Ni", "Ni", "Ni", "Al", "Al", "Al", "Al", "Al", "Al", "Al", "Al", "Al", "Al", "Al", "Al", "Ni", "Ni", "Ni", "Ni", "Ni", "Ni", "Ni", "Ni", "Ni", "Ni", "Ni", "Ni", "Al", "Al", "Al", "Al", "Al", "Al", "Al", "Al", "Al", "Al", "Al", "Al", "Ni", "Ni", "Ni", "Ni", "Ni", "Ni", "Ni", "Ni", "Ni", "Ni", "Ni", "Ni", "Al", "Al", "Al", "Al", "Al", "Al", "Al", "Al", "Al", "Al", "Al", "Al", "Ni", "Ni", "Ni", "Ni", "Ni", "Ni", "Ni", "Ni", "Ni", "Ni", "Ni", "Ni"], "cartesian_positions_angstrom": [[7.156, 2.547, -16.59], [3.001, 2.548, -16.589], [1.173, 8.448, -16.581], [5.324, 8.447, -16.581], [5.215, 0.565, -16.586], [1.061, 0.564, -16.586], [7.268, 6.476, -16.584], [3.115, 6.478, -16.584], [0.911, 4.516, -16.577], [5.066, 4.516, -16.577], [7.422, 10.423, -16.571], [3.268, 10.42, -16.572], [1.036, 6.492, -15.151], [5.188, 6.49, -15.151], [3.137, 0.573, -15.183], [7.291, 0.573, -15.182], [0.839, 2.557, -15.104], [4.993, 2.556, -15.105], [3.337, 8.469, -15.096], [7.492, 8.469, -15.102], [7.037, 4.482, -15.091], [5.442, 10.4, -15.101], [2.884, 4.483, -15.09], [1.289, 10.4, -15.1], [7.264, 6.473, -13.786], [5.214, 0.554, -13.798], [3.111, 6.474, -13.784], [1.06, 0.554, -13.799], [0.83, 4.515, -13.695], [4.985, 4.513, -13.694], [7.492, 10.438, -13.702], [3.337, 10.439, -13.701], [2.941, 2.519, -13.706], [7.096, 2.518, -13.706], [5.39, 8.444, -13.697], [1.236, 8.445, -13.696], [6.272, 1.436, -11.534], [2.117, 1.435, -11.534], [6.212, 7.359, -11.521], [2.054, 7.359, -11.521], [4.408, 5.664, -11.439], [8.061, 11.572, -11.447], [0.249, 5.666, -11.439], [3.907, 11.573, -11.447], [8.186, 4.556, -9.291], [4.032, 4.557, -9.291], [0.131, 10.479, -9.291], [4.285, 10.478, -9.292], [6.094, 2.961, -9.379], [1.941, 2.961, -9.38], [2.223, 8.882, -9.371], [6.377, 8.882, -9.37], [8.293, 5.93, -7.243], [4.139, 5.93, -7.243], [0.021, 11.852, -7.244], [4.174, 11.852, -7.244], [6.243, 1.371, -7.291], [2.089, 1.371, -7.291], [6.225, 7.289, -7.287], [2.071, 7.289, -7.287], [0.0, 10.478, -5.193], [6.231, 8.88, -5.193], [0.0, 4.557, -5.193], [6.231, 2.96, -5.193], [4.154, 10.478, -5.193], [2.077, 8.88, -5.193], [4.154, 4.557, -5.193], [2.077, 2.96, -5.193], [0.0, 0.0, -3.116], [6.231, 7.283, -3.116], [0.0, 5.92, -3.116], [6.231, 1.363, -3.116], [4.154, 0.0, -3.116], [2.077, 7.283, -3.116], [4.154, 5.92, -3.116], [2.077, 1.363, -3.116], [0.0, 10.478, -1.038], [6.231, 8.88, -1.038], [0.0, 4.557, -1.038], [6.231, 2.96, -1.038], [4.154, 10.478, -1.038], [2.077, 8.88, -1.038], [4.154, 4.557, -1.038], [2.077, 2.96, -1.038], [0.0, 0.0, 1.038], [6.231, 7.283, 1.038], [0.0, 5.92, 1.038], [6.231, 1.363, 1.038], [4.154, 0.0, 1.038], [2.077, 7.283, 1.038], [4.154, 5.92, 1.038], [2.077, 1.363, 1.038], [0.0, 10.478, 3.116], [6.231, 8.88, 3.116], [0.0, 4.557, 3.116], [6.231, 2.96, 3.116], [4.154, 10.478, 3.116], [2.077, 8.88, 3.116], [4.154, 4.557, 3.116], [2.077, 2.96, 3.116], [0.0, 0.0, 5.193], [6.231, 7.283, 5.193], [0.0, 5.92, 5.193], [6.231, 1.363, 5.193], [4.154, 0.0, 5.193], [2.077, 7.283, 5.193], [4.154, 5.92, 5.193], [2.077, 1.363, 5.193], [4.152, 4.581, 7.216], [-0.002, 4.609, 7.221], [4.15, 10.411, 7.257], [0.001, 10.446, 7.323], [6.242, 3.083, 7.136], [2.061, 3.082, 7.138], [6.247, 8.809, 7.395], [2.058, 8.799, 7.394], [4.146, 12.017, 9.098], [6.258, 1.484, 9.112], [2.044, 1.496, 9.121], [8.308, 11.898, 9.346], [4.152, 5.722, 9.401], [0.003, 5.747, 9.407], [6.224, 7.09, 9.507], [2.084, 7.093, 9.512], [6.281, 2.43, 11.537], [4.133, 11.936, 11.672], [2.049, 2.383, 11.593], [0.01, 4.557, 11.772], [4.145, 4.548, 11.789], [8.327, 11.918, 11.858], [6.216, 7.381, 12.155], [2.064, 7.494, 12.15], [6.292, 10.117, 12.129], [2.018, 10.191, 12.257], [6.225, 4.449, 13.2], [8.304, 2.282, 13.209], [4.205, 2.396, 13.205], [2.078, 4.451, 13.202], [6.305, 0.363, 13.392], [4.138, 6.273, 13.38], [-0.008, 6.258, 13.383], [4.186, 10.19, 13.49], [8.277, 10.237, 13.515], [2.102, 2.328, 14.629], [6.251, 2.382, 14.692], [4.171, 0.401, 14.725], [0.009, 4.291, 14.705], [-0.012, 8.216, 14.775], [4.157, 4.314, 14.72], [4.143, 8.219, 14.78], [0.05, 0.402, 14.76], [2.067, 6.346, 14.769], [2.086, 10.215, 14.792], [6.222, 6.333, 14.792], [6.226, 10.154, 14.798], [4.141, 10.229, 16.184], [4.154, 2.364, 16.109], [0.018, 10.218, 16.186], [0.057, 2.366, 16.121], [-0.006, 6.259, 16.173], [4.136, 6.267, 16.177], [2.084, 4.308, 16.121], [6.242, 4.312, 16.145], [6.259, 0.386, 16.145], [2.116, 0.403, 16.181], [2.059, 8.254, 16.278], [6.211, 8.244, 16.291], [2.111, 2.371, 17.607], [6.264, 2.355, 17.591], [4.163, 4.302, 17.623], [2.061, 6.255, 17.64], [0.013, 4.302, 17.625], [6.216, 6.254, 17.648], [4.13, 8.25, 17.649], [2.082, 10.259, 17.648], [-0.021, 8.245, 17.647], [6.236, 10.262, 17.639], [4.193, 0.397, 17.608], [0.029, 0.394, 17.61], [2.09, 4.308, 19.112], [6.244, 4.298, 19.099], [4.122, 6.272, 19.061], [2.041, 8.26, 19.059], [-0.026, 6.271, 19.061], [6.195, 8.263, 19.055], [4.161, 10.252, 19.042], [2.128, 0.395, 19.033], [0.004, 10.249, 19.042], [6.28, 0.393, 19.04], [4.206, 2.352, 19.075], [0.049, 2.351, 19.077], [2.147, 2.339, 20.515], [6.301, 2.336, 20.514], [4.169, 4.319, 20.526], [2.033, 6.29, 20.514], [0.014, 4.319, 20.526], [6.187, 6.287, 20.509], [4.104, 8.272, 20.502], [2.08, 10.253, 20.501], [-0.052, 8.272, 20.502], [6.234, 10.252, 20.502], [4.215, 0.367, 20.502], [0.062, 0.365, 20.502], [2.095, 4.315, 21.984], [6.249, 4.314, 21.981], [4.065, 6.311, 21.971], [1.984, 8.269, 21.939], [-0.091, 6.311, 21.971], [6.139, 8.267, 21.937], [4.153, 10.24, 21.976], [2.179, 0.379, 21.965], [-0.002, 10.24, 21.977], [6.334, 0.378, 21.972], [4.274, 2.331, 21.974], [0.119, 2.331, 21.972]]}}], "notes_on_the_results": {"notes": ["at electron barriers under 0.17 eV the Fermi level is inside r²SCAN's own conduction band, whose electrons may hold the barrier up", "the search could add or remove atoms at the chemical potentials given, as if from a reservoir, and the interface energy includes what that gained; had the two crystals been their only source, with pure elements left over or the alloy's proportions shifted, the same cells would give 1.48 J/m², or less if those elements reacted in turn", "the calculated gap is 0.2 to 0.4 eV narrower than the measured one"]}, "run_times": ["structure search with the learned potential PET-MAD, 6 runs (108 to 221 atoms): 556 to 1,614 s each on 16 vCPUs (AMD EPYC, Intel Xeon).", "r²SCAN relaxation in our DFT code, 3 runs (108 to 157 atoms): 113 to 228 s each on 16 vCPUs (AMD EPYC).", "r²SCAN single point in our DFT code (108 atoms): 501 s on 16 vCPUs (AMD EPYC).", "r²SCAN single point in our DFT code, 2 runs (110 to 157 atoms): 166 to 191 s each on 16 vCPUs (AMD EPYC).", "r²SCAN relaxation in our DFT code (215 atoms): 197 s on 60 vCPUs (Intel Xeon).", "r²SCAN single point in our DFT code (215 atoms): 252 s on 60 vCPUs (AMD EPYC)."]}